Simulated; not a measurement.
{"formula": "NbTe2", "space_group": "R-3m", "property": "magnetic ground state among collinear orders", "method": {"name": "r²SCAN+rVV10", "program": "dft", "known_error": "On metals with no moment on V to Ni or in an f shell in our tests, it told rightly whether a magnet has a net moment or is an antiferromagnet in 4 of 7, gave moments to 7 of 18 that have no magnetic order, and made weak magnets' moments several times too large. Its competing phases and elements may have used any of our builds. Put on one zero, their energies agreed within 0.13 meV per atom in nine of ten, but about one magnetic run in fifty ended in another state."}, "notes": ["The moments are spins alone, and a site's is that within a sphere whose radius is about 0.4 of its atom's shortest bond.", "A label such as Nb1 counts that element's sites, in the structure's order.", "The values with spin–orbit coupling rest on a further run, with no atom moved and the spins started along c. All the others leave it out.", "The polarisation is averaged over about 0.1 eV.", "r²SCAN+rVV10 can give a metal moments that are too large, or that the real one lacks, and can choose the wrong order."], "caution": "Some of these results are doubtful; see the notes after them.", "values": {"magnetic_order": "ferrimagnetic", "kind_of_order_is_decided_in_this_method": false, "net_moment_μB_per_formula_unit": 0.01, "magnetisation_T": 0.001, "site_moments_μB": {"Nb1": -0.59, "Nb2": 0.6}, "spin_polarisation_at_fermi_level_percent": 3, "with_spin_orbit": {"sizes_of_spin_moments_μB": {"Nb": 0.56}}, "without_it_on_the_same_k_points": {"sizes_of_spin_moments_μB": {"Nb": 0.58}}, "list_of_orders": [{"order": "the ground state's order (spins opposed in none of the Nb–Nb pairs at 3.71 Å, none at 6.90 Å and all at 7.32 Å)", "energy_meV_per_magnetic_atom": -0.8}, {"order": "parallel spins", "energy_meV_per_magnetic_atom": 0}, {"order": "spins opposed in none of the Nb–Nb pairs at 3.71 Å, half at 6.90 Å and half at 7.32 Å", "energy_meV_per_magnetic_atom": 0.2}, {"order": "spins opposed in none of the Nb–Nb pairs at 3.71 Å, all at 6.90 Å and none at 7.32 Å", "energy_meV_per_magnetic_atom": 0.3}]}, "structure": {"cell": {"a": 3.711, "c": 83.002}, "sites": [["Nb", "6c", 0, 0, 0.0413], ["Nb", "6c", 0, 0, 0.4585], ["Te", "6c", 0, 0, 0.1032], ["Te", "6c", 0, 0, 0.147], ["Te", "6c", 0, 0, 0.2701], ["Te", "6c", 0, 0, 0.3138]], "relaxed_in": "r²SCAN+rVV10", "starting_structure": "a calculated one from the Alexandria database"}, "ground_state": {"method": "r²SCAN+rVV10", "program": "dft", "energy_above_hull_meV_per_atom": 0}, "notes_on_the_results": {"notes": ["By their coarse meshes of k-points, the list's energies can be several meV off.", "The crystal's relaxation moved far from the starting structure.", "The crystal's relaxation began in space group Cmce with 12 atoms in the primitive cell, and didn't keep that symmetry, though it ended within 0.03 Å of some that it had lacked.", "The magnetic order is undecided, since the lowest states are too close to rank with confidence. One of them has a net moment of 0.8 μB per formula unit, and the values are for another. Its opposed Nb moments are equal, as in an antiferromagnet, and it counts as ferrimagnetic only because no symmetry relates their sites. Spins are parallel out to 6.89 Å, and opposed in all of the Nb1–Nb2 pairs at 7.28 Å and in none of the Nb1–Nb1 pairs at 7.42 Å.", "This is the lowest state found from 15 collinear starts. The list's distances and energies, per Nb, are from rougher runs with fewer k-points, on the structure to which parallel spins first relaxed. With the two compared states relaxed and with the full k-points, this state lies 0.1 meV per Nb below parallel spins. The list leaves out further states, from +0.4 up.", "Parallel spins gain 12.0 meV per Nb by a distortion that changes the crystal's symmetry, to which an opposed order led, and the comparison allows for that."]}}